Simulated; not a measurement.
{"formula": "MgCrBO4", "space_group": "Pnma", "property": "lattice thermal conductivity", "of": {"temperature_K": 600}, "method": {"name": "the phonons' Boltzmann equation with three-phonon, four-phonon and isotope scattering but none by spins, and wave-like tunnelling between branches, on forces from r²SCAN+U", "program": "The DFT code, phono3py 4.13 and FourPhonon 1.3, with our own scripts for the force constants", "known_error": "In our test of r²SCAN near 300 K on 44 crystals that are bonded in three dimensions, it lay typically 13% above single crystals' measured values and 50% above polycrystals', and one in ten was off by a factor of 2. None of those was a metal or a magnet, or held hydrogen."}, "notes": ["The crystal is taken as perfectly ordered, and any mixing of its elements on one kind of site, as in a solid solution, would usually lower the conductivity, and greatly if their masses differ widely.", "The conductivity is a mean over directions, for the perfect lattice as it is at 0 K, whether or not that survives to this temperature.", "The force constants were fitted to the forces in 50 randomly displaced supercells, with Born charges found by perturbation theory with PBEsol+U, on the crystal as relaxed in that, with a U of 2.8 eV on Cr.", "The forces are those of the antiferromagnetic state that was calculated, at 0 K. Heat that the spins carry is left out, and so is their scattering of phonons. That scattering would lower the lattice's part, above all where the spins are disordered. In our test at 300 K, MnF₂, MnO and MnTe, and NiO and Fe₂O₃ with a U, came out at 0.7 to 1.4 times their measured conductivities, but Cr₂O₃ at 3.4 times.", "The strongest bonds set the cubic forces' share, which says little of a loosely held atom.", "The carriers' medians are weighted by the heat that each mode carries, and that of the free path needn't be the product of the other two. These medians follow whichever modes still carry the heat, so more scattering can raise them.", "The carriers' speed along a direction is only its part that way, and the figures that name no direction are of the mean.", "Branches are counted from the lowest at each wavevector.", "The phonons' mesh has 189 wavevectors, and a listed mode's share of the heat is that of all its equivalent wavevectors together. The modes nearest Γ also stand for the longer waves that the mesh misses, so their shares, and those of the lowest frequencies, depend on the mesh.", "Tunnelling between branches is in the conductivity, and is left out of the shares of the heat and of the medians.", "An element's sites are numbered in the order in which the structure lists them.", "The heat capacity and the diffusivity too are the vibrations' alone.", "Wavevectors q are in the reciprocal axes of the conventional cell.", "The remaining notes are on the crystal's structure and ground state.", "In our tests on oxides, the gap in r²SCAN with a U missed measured ones by 0.5 eV on average, and was about as often too wide as too narrow.", "r²SCAN+U can choose the wrong magnetic order, or give one to a crystal that really has none."], "structure": {"cell": {"a": 9.939, "b": 5.792, "c": 4.424}, "sites": [["Mg", "4c", 0.2244, 0.25, 0.4886], ["Cr", "4a", 0, 0, 0], ["B", "4c", 0.4088, 0.25, 0.9162], ["O", "4c", 0.0509, 0.25, 0.7268], ["O", "4c", 0.4124, 0.25, 0.245], ["O", "8d", 0.1544, 0.5437, 0.2786]], "relaxed_in": "r²SCAN+U (U = 1 eV on Cr)", "starting_structure": "a guess, made by putting other elements into another crystal's structure, and relaxing or resizing it with learned potentials"}, "values": {"conductivity_W_per_m_K": 9.8, "conductivity_by_axis_W_per_m_K": {"a": 5.5, "b": 11, "c": 12}, "isotopically_pure_conductivity_W_per_m_K": 10, "conductivity_in_100_nm_grains_W_per_m_K": 7.4, "conductivity_by_axis_within_one_100_nm_grain_W_per_m_K": {"a": 4.0, "b": 8.8, "c": 9.2}, "frequency_below_which_heat_is_carried_in_100_nm_grains_cm-1": {"50%": 146, "90%": 308}, "percent_of_heat_by_the_lowest_three_branches_in_100_nm_grains": 52, "lattice_thermal_diffusivity_mm2_per_s": 2.5, "isochoric_heat_capacity_MJ_per_m3_K": 3.94, "heat_carriers": {"median_free_path_nm": 20, "median_speed_km_per_s": 4.9, "median_lifetime_ps": 3.8, "percent_of_heat_capacity_that_carries_half_the_heat": 1.0}, "heat_carriers_along_the_best_direction": {"median_speed_km_per_s": 4.1, "median_lifetime_ps": 3.8, "percent_of_heat_capacity_that_carries_half_the_heat": 0.65}, "heat_carriers_along_the_worst_direction": {"median_speed_km_per_s": 3.6, "median_lifetime_ps": 5.6, "percent_of_heat_capacity_that_carries_half_the_heat": 0.22}, "frequency_below_which_heat_is_carried_cm-1": {"50%": 122, "90%": 260}, "percent_of_heat_by_frequency_cm-1": {"0 to 100": 38, "100 to 150": 24, "150 to 200": 19, "200 to 250": 8, "250 to 300": 3, "300 to 350": 1, "350 to 400": 2, "over 400": 5}, "percent_of_heat_by_branch": {"1": 17, "2": 26, "3": 18, "4": 6, "5": 9, "6": 3, "7 to 84": 21}, "modes_that_carry_the_most_heat": [{"branch": 3, "at": "q = (0, 0, 1/9)", "equivalent_wavevectors": 2, "frequency_cm-1": 84, "speed_km_per_s": 9.9, "lifetime_ps": 17, "percent_of_heat": 4.9}, {"branch": 2, "at": "q = (0, 1/7, 1/9)", "equivalent_wavevectors": 4, "frequency_cm-1": 62, "speed_km_per_s": 5.2, "lifetime_ps": 32, "percent_of_heat": 4.7}, {"branch": 3, "at": "q = (0, 1/7, 0)", "equivalent_wavevectors": 2, "frequency_cm-1": 72, "speed_km_per_s": 8.6, "lifetime_ps": 17, "percent_of_heat": 3.7}, {"branch": 2, "at": "q = (1/3, 0, 1/9)", "equivalent_wavevectors": 4, "frequency_cm-1": 74, "speed_km_per_s": 5.0, "lifetime_ps": 21, "percent_of_heat": 3.5}, {"branch": 3, "at": "q = (0, 1/7, 1/9)", "equivalent_wavevectors": 4, "frequency_cm-1": 114, "speed_km_per_s": 9.5, "lifetime_ps": 4.8, "percent_of_heat": 2.3}, {"branch": 3, "at": "q = (1/3, 0, 0)", "equivalent_wavevectors": 2, "frequency_cm-1": 89, "speed_km_per_s": 7.5, "lifetime_ps": 8.6, "percent_of_heat": 2.2}, {"branch": 2, "at": "q = (1/3, 1/7, 1/9)", "equivalent_wavevectors": 8, "frequency_cm-1": 85, "speed_km_per_s": 4.9, "lifetime_ps": 7.9, "percent_of_heat": 2.1}, {"branch": 5, "at": "q = (1/3, 1/7, 1/9)", "equivalent_wavevectors": 8, "frequency_cm-1": 139, "speed_km_per_s": 7.9, "lifetime_ps": 3.0, "percent_of_heat": 2.0}], "heat_capacity_weighted_anharmonic_linewidth_percent_of_frequency": 1.8, "cubic_forces_at_classical_thermal_displacements_percent_of_harmonic": 17, "four_phonon_percent_of_heat_carrying_phonons_scattering": 5, "tunnelling_percent_of_conductivity": 7}, "ground_state": {"method": "r²SCAN+U", "program": "dft", "energy_above_hull_meV_per_atom": 0, "magnetic_order": "antiferromagnetic"}, "notes_on_the_results": {"notes": ["The conductivity would be 5% higher without four-phonon scattering, and unchanged in the relaxation-time approximation.", "Our own correction for the longest sound waves, which phono3py's mesh samples poorly, gives 13% of the conductivity.", "The grains' walls are taken to scatter every phonon. The conductivity in grains includes 0.67 W/(m K) of tunnelling, which was calculated again with the walls' scattering added to the modes' widths. The values by axis within one grain include tunnelling.", "Tunnelling isn't calculated again for the mean values without four-phonon scattering and with one isotope of each element, but is held at 0.66 W/(m K).", "By the fitted force constants, the lowest optical mode at Γ is 118 cm⁻¹, moving the atoms mostly along b, with 50% of its kinetic energy on Cr and 40% on O (15% on O3 and 14% on O1); and the lowest mode of the waves that double the cell, at q = (1/2, 0, 0), is 75 cm⁻¹, moving the atoms mostly along b, with 42% of its kinetic energy on O (20% on O3 and 11% on O1), 38% on Cr and 13% on Mg. A mode can be low because its atoms are heavy, so these shares needn't show which atom is held most loosely.", "A separate calculation of its harmonic spectrum, by frozen waves, found no imaginary mode at its own wavevectors."]}, "run_times": {"this_property": ["Drawing of randomly displaced supercells: 3 s on 4 vCPUs (AMD EPYC).", "r²SCAN+U single point, 54 runs (spin-polarised): from 18 s (112 atoms, 4 k-points) to 46 s (140 atoms, 6 k-points) on 16 vCPUs, summing to 27 min.", "PBEsol+U single point (28 atoms, 40 k-points, spin-polarised): 19 s on 4 vCPUs (AMD EPYC).", "PBEsol+U single point (28 atoms, 150 k-points, spin-polarised): 17 s on 16 vCPUs (AMD EPYC).", "PBEsol+U relaxation (28 atoms, 40 k-points, spin-polarised, 5 steps): 14 s on 16 vCPUs (AMD EPYC).", "PBEsol+U single point with band energies, 3 runs (28 atoms, 150 k-points, spin-polarised): from 18 s (bands at 17 k-points) to 35 s (bands at 109 k-points) on 16 vCPUs (AMD EPYC), summing to 73 s.", "PBEsol+U DFPT permittivity and Born charges with their ground state (28 atoms, 40 k-points, further k-points of its own for the field's response, spin-polarised): 49 s on 16 vCPUs (AMD EPYC).", "phono3py and FourPhonon, phonon Boltzmann transport with three-phonon scattering and randomly sampled four-phonon processes, after a fit of force constants to given forces (28 atoms, 189 three-phonon q-points): 5.8 min on 16 vCPUs (AMD EPYC).", "Together these used 9.5 vCPU-hours."]}}